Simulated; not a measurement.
{"formula": "CdGa4As4S", "space_group": "R3m", "property": "Seebeck coefficient against doping and temperature", "of": {"carriers": "holes"}, "method": {"name": "Boltzmann equation at a constant relaxation time, on HSE06's bands with spin–orbit coupling, as our own script fitted them to its levels and r²SCAN's", "program": "The DFT code and BoltzTraP2 26.3.1", "known_error": "In our tests on 16 doped crystals with gaps under 1 eV in r²SCAN, it missed 66 measured coefficients by 20 μV/K in the median, and nine in ten by under 70. Our checks add no k-points between the lines that a note describes, so a value can occasionally be off by several times what they show, above all where many bands cross near an edge, as in a supercell."}, "notes": ["Each mass is that of one parabolic band with as many holes and the same conductivity or Seebeck coefficient.", "While one sign of carrier conducts, the coefficient depends on how the relaxation time changes with energy, and not on its length. The second set of values has scattering in proportion to the density of states, which in doped crystals missed measurements by more, nearly always falling short, and sometimes had the wrong sign.", "Doping only moves the Fermi level in the static crystal's bands, which is crude at 10²¹ per cm³. Phonon drag and polarons are left out, and whether the crystal can be so doped or so heated isn't calculated."], "caution": "Some of these results are doubtful; see the notes after them.", "values": {"net_doping_per_cm3": [1e+18, 1e+19, 1e+20, 1e+21], "seebeck_coefficient_microvolt_per_K": {"300 K": [364, 178, 68, 35], "600 K": [479, 287, 139, 65], "900 K": [562, 367, 199, 93]}, "seebeck_coefficient_with_scattering_by_density_of_states_microvolt_per_K": {"300 K": [304, 120, 18, 10], "600 K": [403, 210, 63, 18], "900 K": [461, 275, 108, 30]}, "seebeck_coefficient_by_axis_microvolt_per_K": {"a": {"300 K": [364, 177, 67, 29], "600 K": [477, 284, 136, 57], "900 K": [556, 362, 192, 85]}, "c": {"300 K": [369, 211, 132, null], "600 K": [590, 401, 240, 117], "900 K": [709, 518, 332, 140]}}, "conductivity_over_relaxation_time_1e18_per_ohm_m_s": {"300 K": [0.082, 0.72, 3.9, 29], "600 K": [0.053, 0.5, 3.8, 30], "900 K": [0.042, 0.41, 3.6, 29]}, "conductivity_over_relaxation_time_by_axis_1e18_per_ohm_m_s": {"a": {"300 K": [0.12, 1.1, 5.7, 38], "600 K": [0.078, 0.74, 5.5, 38], "900 K": [0.061, 0.6, 5.1, 37]}, "c": {"300 K": [0.0028, 0.023, 0.28, null], "600 K": [0.0029, 0.029, 0.36, 13], "900 K": [0.0044, 0.044, 0.52, 13]}}, "undoped_seebeck_coefficient_microvolt_per_K": {"600 K": -732, "900 K": -521}, "undoped_seebeck_coefficient_with_scattering_by_density_of_states_microvolt_per_K": {"600 K": -982, "900 K": -656}, "undoped_seebeck_coefficient_by_axis_microvolt_per_K": {"a": {"600 K": -618, "900 K": -452}, "c": {"600 K": -1042, "900 K": -706}}, "undoped_conductivity_over_relaxation_time_1e18_per_ohm_m_s": {"600 K": 3e-05, "900 K": 0.0024}, "undoped_conductivity_over_relaxation_time_by_axis_1e18_per_ohm_m_s": {"a": {"600 K": 3.3e-05, "900 K": 0.0026}, "c": {"600 K": 2.4e-05, "900 K": 0.0019}}, "undoped_carriers_of_each_sign_per_cm3": {"600 K": 79000000000000.0, "900 K": 7300000000000000.0}, "fermi_level_below_the_valence_band_top_eV": {"300 K": [-0.05, 0.02, 0.14, 0.45], "600 K": [-0.17, -0.05, 0.11, 0.44], "900 K": [-0.31, -0.13, 0.07, 0.43]}, "conductivity_mass_in_electron_masses": {"300 K": [0.34, 0.39, 0.72, 0.96], "600 K": [0.53, 0.56, 0.74, 0.95], "900 K": [0.67, 0.68, 0.78, 0.96]}, "seebeck_mass_in_electron_masses": {"300 K": [0.36, 0.37, 0.51, 1.2], "600 K": [0.45, 0.46, 0.59, 1.1], "900 K": [0.57, 0.58, 0.68, 1.1]}, "highest_power_factor_over_relaxation_time_1e10_W_per_m_K2_s": {"300 K": 3.7, "600 K": 13, "900 K": 25}, "doping_at_that_power_factor_per_cm3": {"300 K": 1e+21, "600 K": 1e+21, "900 K": 1e+21}, "seebeck_coefficient_at_that_power_factor_microvolt_per_K": {"300 K": 35, "600 K": 65, "900 K": 93}, "with_a_coefficient_of_at_least_100_microvolt_per_K": {"highest_power_factor_over_relaxation_time_1e10_W_per_m_K2_s": {"300 K": 2.3, "600 K": 9.4, "900 K": 24}, "doping_at_that_power_factor_per_cm3": {"300 K": 1e+19, "600 K": 3e+20, "900 K": 8e+20}, "seebeck_coefficient_at_that_power_factor_microvolt_per_K": {"300 K": 169, "600 K": 100, "900 K": 101}}, "gap_of_these_bands_eV": 1.17}, "structure": {"cell": {"a": 4.02, "c": 49.762}, "sites": [["Cd", "3a", 0, 0, 0], ["Ga", "3a", 0, 0, 0.1997], ["Ga", "3a", 0, 0, 0.4016], ["Ga", "3a", 0, 0, 0.5984], ["Ga", "3a", 0, 0, 0.8006], ["As", "3a", 0, 0, 0.0521], ["As", "3a", 0, 0, 0.2492], ["As", "3a", 0, 0, 0.4512], ["As", "3a", 0, 0, 0.8502], ["S", "3a", 0, 0, 0.6447]], "relaxed_in": "r²SCAN", "starting_structure": "a calculated one from the Materials Project"}, "ground_state": {"method": "r²SCAN", "program": "dft", "energy_above_hull_meV_per_atom": 7, "magnetic_order": "none"}, "notes_on_the_results": {"notes": ["The bands are r²SCAN's, corrected by a fit to HSE06's own levels at 34 k-points. Near the edges the fit misses a point that is left out of it by about 1 meV, on average.", "The bands have a gap of 1.17 eV, against a gap of 0.77 eV in r²SCAN with spin–orbit coupling.", "The sums count the calculated bands' states within 1.2 eV of the band edges, with BoltzTraP2's limit on the Fermi function's argument (fd._FD_XMAX) set to 60. For the second set, our script finds the mean squared velocity at each energy in bins of 0.005 meV, on up to eight randomly shifted k-meshes.", "BoltzTraP2 interpolated the bands from 383 k-points that symmetry leaves distinct, and misses further points near the edges by about 1 meV. The crystal's lattice planes lie up to 16.6 Å apart, so each k-point near a band edge was put on a line of 16 across the zone, at right angles to those planes. As a check, the sums were repeated with lines of half as many, and with a Fourier series that is smoother from one line to the next, each time with other random shifts. That changes the given tables of Seebeck coefficients and conductivities by 5% or less, with a coefficient's size taken as at least 86 μV/K and at most 500. Any that it changes by over 5%, or doesn't give, is null, as is an axis's coefficient wherever its conductivity is. So is any mass or power factor that rests on one, or itself changes by over 10%, or whose best doping isn't settled.", "The undoped values hang on the gap, and the coefficient above all on the assumption that electrons and holes have the same relaxation time. At 600 and 900 K they hold only for a perfect crystal, since a real one's defects can outnumber so few carriers. At 300 K so few carriers cross the gap that they aren't given.", "The values without an axis are for grains of all orientations side by side. It can conduct under 5% as well along c as it does at best, so the coefficient there is of little use, and a few carriers of the other sign can set it.", "The highest power factor is sought among the dopings of 10¹⁷ to 10²¹ per cm³ that give the coefficient the carriers' own sign, and leave the Fermi level within 0.5 eV of the gap. At 300, 600 and 900 K it is still rising at one of those limits. At 300, 600 and 900 K its coefficient is under 100 μV/K in size, so the carriers' own conduction of heat would leave a poor thermoelectric.", "The remaining notes are on the crystal's structure and ground state.", "At its size, the gap in r²SCAN is typically 20 to 40% too narrow, by our tests, and can be under half the real one."]}, "run_times": {"this_property": ["r²SCAN+SOC single point with band energies, 10 runs (10 atoms, 100 k-points): from 14 s (bands at 4 k-points) to 3.6 min (bands at 105 k-points) on 16 vCPUs, summing to 11 min.", "Gaussian-process model of a hybrid's correction to the bands, 3 runs: 1 s each on 4 vCPUs (AMD EPYC), summing to 3 s.", "HSE06+SOC single point with band energies, 2 runs (10 atoms, 16 k-points, light settings): 3.9 min (bands at 12 k-points) and 4.5 min (bands at 18 k-points) on 16 vCPUs (AMD EPYC).", "BoltzTraP2, band interpolation and Boltzmann transport, 3 runs (10 atoms, 24 bands): from 37 s (203 irreducible k-points) to 45 s (383 irreducible k-points) on 4 vCPUs (AMD EPYC), summing to 2.0 min.", "Together these used 5.2 vCPU-hours."]}}